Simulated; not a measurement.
{"formula": "MgCrSi2O6", "space_group": "Pbca", "property": "electric field gradients and quadrupole couplings", "method": {"name": "r²SCAN+U (U = 1 eV on Cr)", "program": "dft", "known_error": "In our tests on 74 crystals, none a known magnet or with a U, 83 quadrupole couplings lay typically 10% from the measured ones, but small ones can be far off, and in four salts with nearly degenerate d orbitals Fe's Mössbauer splittings were mostly 1.6 to 3 times too large."}, "notes": ["The gradients are for atoms at rest. Vzz is the tensor's principal value of largest size. A coupling is the size of eQVzz/h, for the isotope's tabulated quadrupole moment Q (Stone, IAEA, INDC(NDS)-0833, 2021). A site's number counts its element's sites in the structure's order.", "The gradients are those of the magnetic state, whose order, uneven filling of the orbitals or slight distortion can give a site a gradient or an asymmetry that the structure's symmetry forbids. Where it makes a site's atoms differ, the largest is given. An NQR line leaves out the hyperfine field of that order, which would split it.", "The remaining notes are on the crystal's structure and ground state.", "In our tests on oxides, the gap in r²SCAN with a U missed measured ones by 0.5 eV on average, and was about as often too wide as too narrow.", "r²SCAN+U can choose the wrong magnetic order, or give one to a crystal that really has none."], "caution": "Some of these results are doubtful; see the notes after them.", "structure": {"cell": {"a": 5.284, "b": 18.357, "c": 8.949}, "sites": [["Mg", "8c", 0.1086, 0.1256, 0.1538], ["Cr", "8c", 0.1181, 0.1241, 0.5177], ["Si", "8c", 0.0766, 0.7263, 0.6638], ["Si", "8c", 0.2291, 0.0228, 0.8391], ["O", "8c", 0.0712, 0.6866, 0.172], ["O", "8c", 0.0691, 0.6882, 0.5028], ["O", "8c", 0.0513, 0.549, 0.7197], ["O", "8c", 0.1469, 0.1937, 0.7252], ["O", "8c", 0.2073, 0.5647, 0.9922], ["O", "8c", 0.2259, 0.5658, 0.3412]], "relaxed_in": "r²SCAN+U (U = 1 eV on Cr)", "starting_structure": "a calculated one from the Materials Project"}, "values": {"sites": {"Mg": {"Vzz_1e21_V_per_m2": -0.66, "asymmetry": 0.69, "Vzz_axis": "towards a neighbouring O", "isotope": "25Mg", "quadrupole_coupling_size_MHz": 3.17, "highest_NQR_line_MHz": 0.882}, "Cr": {"Vzz_1e21_V_per_m2": -4.64, "asymmetry": 0.54, "isotope": "53Cr", "quadrupole_coupling_size_MHz": 16.8, "highest_NQR_line_MHz": 8.82}, "Si1": {"Vzz_1e21_V_per_m2": -4.19, "asymmetry": 0.51}, "Si2": {"Vzz_1e21_V_per_m2": -3.23, "asymmetry": 0.15}, "O1": {"Vzz_1e21_V_per_m2": 4.86, "asymmetry": 0.19, "isotope": "17O", "quadrupole_coupling_size_MHz": 3.01, "highest_NQR_line_MHz": 0.895}, "O2": {"Vzz_1e21_V_per_m2": 4.73, "asymmetry": 0.93, "isotope": "17O", "quadrupole_coupling_size_MHz": 2.93, "highest_NQR_line_MHz": 0.783}, "O3": {"Vzz_1e21_V_per_m2": 8.53, "asymmetry": 0.32, "isotope": "17O", "quadrupole_coupling_size_MHz": 5.28, "highest_NQR_line_MHz": 1.55}, "O4": {"Vzz_1e21_V_per_m2": 7.28, "asymmetry": 0.89, "isotope": "17O", "quadrupole_coupling_size_MHz": 4.51, "highest_NQR_line_MHz": 1.21}, "O5": {"Vzz_1e21_V_per_m2": 5.06, "asymmetry": 0.85, "isotope": "17O", "quadrupole_coupling_size_MHz": 3.13, "highest_NQR_line_MHz": 0.85}, "O6": {"Vzz_1e21_V_per_m2": 4.56, "asymmetry": 0.55, "isotope": "17O", "quadrupole_coupling_size_MHz": 2.83, "highest_NQR_line_MHz": 0.805}}}, "ground_state": {"method": "r²SCAN+U", "program": "dft", "energy_above_hull_meV_per_atom": 38, "magnetic_order": "antiferromagnetic"}, "notes_on_the_results": {"notes": ["Where the asymmetry is near 1, Vzz's sign and axis say little.", "The remaining notes are on the crystal's structure and ground state.", "The lowest calculated mixture of competing phases rests on the fitted energy of Cr, with which that metal's compounds are usually off by 0.1 eV for each of its atoms, and seldom by over 0.3. Alloys and other metal-rich compounds of Cr are left out in r²SCAN+U, and one of them might lower the mixture.", "The electrons with a U may settle in several states, and this is the lowest that a search found in this cell."]}, "run_times": {"this_property": ["r²SCAN+U single point with electric field gradients (80 atoms, 48 k-points, spin-polarised): 5.4 min on 16 vCPUs (Intel Xeon)."]}}